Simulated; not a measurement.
{"formula": "Sc6CoAl2", "space_group": "P-62m", "property": "surface energy and work function", "of": {"face": "(0 0 0 1)", "terminations": ["Sc3Al2, with Sc3Co at 1.70 Å beneath it as cut", "Sc3Co, with Sc3Al2 at 1.70 Å beneath it as cut"]}, "method": {"name": "r²SCAN on a slab", "program": "dft", "known_error": "In our r²SCAN tests on four faces of Fe and Ni, work functions were 0.25 to 1.0 eV too low, and Fe's mean surface energy matched measurement; other magnets' are untested."}, "notes": ["The slab was started in the crystal's magnetic order, and no other was tried at the face.", "The surface stress is rough: in our test on one face of a metal, it went from 0.8 to 1.9 N/m with the mesh and the thickness.", "The moments are sizes, for each element's outermost atoms, however deep those lie. Each is within a sphere whose radius is about 0.4 of its atom's shortest bond, so a change in that bond at the face changes the value by that alone.", "The cut breaks 27.0 Sc–Sc (3.24 to 3.39 Å), 10.8 Sc–Al (2.99 Å) and 5.4 Sc–Co (2.61 Å) bonds per nm², for the two new faces together.", "The slab's two sides differ, so its energy and stress are their means, and any pair of numbers is in the order of the terminations.", "The slab is bare and stoichiometric. A learned potential (PET-OMat) chose its cut and starting positions, from which r²SCAN relaxed it, with its middle held. A reconstruction may have been missed, and no other thickness was tried.", "The remaining notes are on the crystal's structure and ground state.", "r²SCAN puts the magnetic metals Cr, Fe and Co too low in energy beside many of their compounds, so one that has been made can seem unstable, most of all where that element is among its competing phases.", "r²SCAN can give a metal moments that are too large, or that the real one lacks, and can choose the wrong order."], "structure": {"cell": {"a": 8.013, "c": 3.393}, "sites": [["Sc", "3f", 0.394, 0, 0], ["Sc", "3g", 0.753, 0, 0.5], ["Co", "1a", 0, 0, 0], ["Al", "2d", "1/3", "2/3", 0.5]], "relaxed_in": "r²SCAN", "starting_structure": "a calculated one from the Open Quantum Materials Database", "slab": {"atoms": 27, "thickness_A": 10.2, "surface_cell": {"a": 8.01, "b": 8.01, "gamma": 120.0}}}, "values": {"mean_surface_energy_J_per_m2": 1.35, "work_function_eV": [3.18, 2.95], "mean_tensile_surface_stress_averaged_over_directions_N_per_m": 1.4, "outer_atoms_move_out_from_slab_middle_A": [{"Sc": -0.09, "Al": -0.41}, {"Sc": -0.05, "Co": -0.1}], "moment_within_spheres_of_topmost_atoms_μB": [{"Co": 0.55}, {"Co": 1.62}], "their_moment_within_spheres_in_the_crystal_μB": [{"Co": 1.02}, {"Co": 1.02}]}, "ground_state": {"method": "r²SCAN", "program": "dft", "energy_above_hull_meV_per_atom": 37, "magnetic_order": "ferromagnetic"}, "run_times": {"this_property": ["The learned potential PET-OMat, first guess at the structure, which DFT may not use (9 atoms): 13 s on 4 vCPUs (AMD EPYC).", "The learned potential PET-OMat, screening and relaxations of candidate slabs, 3 runs (at most 96 atoms): from 42 s (1 face) to 3.4 min (8 faces) on 16 vCPUs (AMD EPYC), summing to 5.0 min.", "r²SCAN relaxation in a fixed cell, 4 runs (spin-polarised, cell with vacuum, 5 steps): from 54 s (18 atoms, 55 k-points) to 1.8 min (27 atoms, 25 k-points) on 16 vCPUs, summing to 6.0 min.", "r²SCAN single point, 6 runs (spin-polarised): from 18 s (9 atoms, 980 k-points) to 5.6 min (27 atoms, 64 k-points, cell with vacuum) on 16 vCPUs, summing to 12 min.", "Together these used 6.2 vCPU-hours.", "These runs were for 3 cuts of its faces together."]}}